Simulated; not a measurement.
{"material": "amorphous Zr₇₆Ga₁₇Nb₇ oxide", "family": "optical oxide films and glasses", "design": {"base": "Zr", "second": "Ga", "second_percent": 17, "third": "Nb", "third_percent": 7, "fourth": null, "fourth_percent": 0}, "nominal_atomic_percent": {"Ga": 5.76, "Nb": 2.37, "O": 66.1, "Zr": 25.76}, "method": "One cell of this glass, which learned potentials quenched from the melt and DFT then relaxed. One cell's values scatter about the glass's. Springs kept the hot anions from pairing. So fast a quench leaves more disorder than a real glass has, and the composition may really crystallise or unmix. VASP then calculated the cells in r²SCAN+rVV10 at one k-point, without spin. A cell counts as relaxed if no force is over 0.15 eV/Å. A learned potential proposes how the ions follow a strain or a field, and directions in which it slides are pinned. That can leave one cell's modulus a fifth too high. The moduli are Voigt's averages, an upper bound. Neighbours are counted within 1.32 times the cation's usual distance to its three nearest anions, and their means are over the cations. The mean bond length averages each kind of bond's median. The formation energy is from the elements' crystals and molecules, whose runs had their own cutoff and k-meshes, with no correction. The electrons' responses are plain r²SCAN's. The spectrum is of independent electrons on a finer mesh, with the empty bands raised by HSE06's shift. Tauc's line is fitted where α is 30,000 to 200,000 per cm, and no gap is given where it ends well below the cells' lowest transitions. The index is at 633 nm, from ε∞ in a finite field, with that spectrum's dispersion.", "check_against_measurements": {"summary": "Against measurements on dense films and bulk glasses of oxides and oxynitrides, this method's mean error, and its root-mean-square error in a change, were: density 1% low and 5% (45 cases); Young's modulus 18% low and 21% (29 cases); index 1% high and 3% (34 cases); dielectric constant κ 3% low and 37% (76 cases); Tauc gap 13% low and 23% (31 cases, and 1 with no value). Over amorphous materials of all sorts, they were 1% high and 2% for 50 bond lengths, and 1% high and 13% for 53 coordination numbers. No formation energy or thermal conductivity was compared.", "properties": {"density": {"bar": "met", "least_change_taken_as_resolved": "12%"}, "Young's modulus": {"bar": "missed, with an error in a change of 21% (23% among films), against a bar of 11% and 64% for predicting no change", "least_change_taken_as_resolved": "26%"}, "refractive index": {"bar": "missed, with an error in a change of 4.1% among films, against a bar of 3.5% and 19% for predicting no change", "least_change_taken_as_resolved": "7%"}, "dielectric constant κ": {"bar": "missed, with an error in a change of 37% (45% among films), against a bar of 15% and 90% for predicting no change", "least_change_taken_as_resolved": "57%"}, "Tauc gap": {"bar": "missed, with an error in a change of 23%, against a bar of 9% and 39% for predicting no change", "least_change_taken_as_resolved": "26%"}, "mean bond length": {"bar": "missed, with an error in a change of 2.7% among films, against a bar of 2% and 22% for predicting no change", "least_change_taken_as_resolved": "4%"}, "mean coordination number": {"bar": "missed, with an error in a change of 13% (15% among films), against a bar of 10% and 69% for predicting no change", "least_change_taken_as_resolved": "17%"}}}, "known_limit": "In the comparison with measurements, five of nine films with much La or Zr had a calculated κ of 1.6 to 1.8 times the measured one, though two of LaLuO₃ had a third too little. So a rise in κ that comes from adding either may not be real.", "atoms_in_the_cell": {"Ga": 6, "Nb": 2, "O": 66, "Zr": 26}, "density_g_per_cm3": 5.411, "youngs_modulus_gpa": 132.085, "mean_coordination": 6.176, "mean_bond_length_angstrom": 2.099, "formation_energy_ev_per_atom": -3.339, "bulk_modulus_gpa": 129.926, "shear_modulus_gpa": 49.635, "failures": [], "structure_from_the_learned_potential": {"cubic_cell_side_angstrom": 10.785, "positions_angstrom": {"Ga": [[5.811, 9.594, 0.383], [9.709, 3.669, 1.277], [5.226, 1.469, 0.904], [6.986, 2.4, 3.162], [0.227, 0.8, 10.529], [7.536, 2.14, 7.207]], "Nb": [[1.475, 7.876, 2.885], [5.416, 4.424, 0.023]], "O": [[8.5, 2.359, 1.926], [3.907, 2.949, 0.729], [6.178, 9.333, 6.902], [8.038, 7.385, 10.558], [3.56, 8.578, 10.49], [10.582, 6.819, 10.579], [1.105, 8.667, 4.583], [4.446, 4.23, 6.135], [4.567, 4.07, 8.985], [6.251, 1.117, 6.343], [5.949, 10.082, 4.16], [8.75, 9.349, 6.918], [3.512, 9.785, 7.676], [0.652, 9.282, 1.817], [3.208, 8.845, 2.449], [3.741, 9.214, 4.881], [7.103, 1.334, 8.798], [7.533, 3.94, 7.079], [5.315, 1.693, 2.841], [5.86, 8.066, 1.371], [8.228, 6.482, 8.072], [9.172, 3.455, 10.246], [1.783, 3.797, 10.398], [4.425, 10.552, 1.215], [7.579, 8.409, 4.867], [2.474, 0.783, 2.271], [0.043, 6.646, 3.217], [0.778, 0.382, 6.604], [6.826, 4.971, 9.703], [9.91, 1.128, 9.124], [6.449, 2.858, 0.413], [0.233, 1.624, 3.853], [3.798, 5.689, 0.108], [9.505, 10.017, 4.246], [6.4, 6.17, 5.98], [2.103, 1.042, 10.436], [5.641, 6.993, 8.559], [8.999, 1.188, 6.577], [3.685, 1.769, 7.553], [2.476, 3.567, 3.824], [2.346, 6.69, 8.587], [5.847, 9.452, 9.337], [3.998, 7.232, 6.434], [1.99, 7.051, 1.107], [3.064, 0.782, 4.983], [0.66, 9.738, 10.051], [4.671, 1.162, 9.79], [8.188, 6.3, 3.639], [7.064, 3.864, 4.181], [5.788, 5.483, 1.583], [0.015, 5.379, 8.575], [6.843, 0.318, 0.686], [8.733, 5.275, 1.131], [0.163, 1.948, 1.221], [1.762, 5.722, 5.729], [0.797, 8.64, 7.315], [8.904, 9.368, 9.365], [9.856, 6.59, 5.749], [8.054, 1.154, 4.001], [9.969, 3.967, 5.003], [0.512, 4.21, 2.133], [9.425, 0.036, 0.765], [8.877, 8.305, 2.132], [2.64, 6.25, 3.337], [4.987, 6.871, 3.753], [1.426, 3.047, 6.423]], "Zr": [[7.456, 8.308, 8.366], [10.218, 10.21, 7.94], [0.578, 6.6, 7.127], [3.195, 2.507, 9.431], [0.771, 4.871, 4.05], [4.126, 6.961, 1.706], [8.064, 5.107, 5.242], [5.24, 0.297, 8.01], [7.538, 6.743, 1.749], [7.66, 10.452, 5.375], [5.559, 8.232, 5.198], [9.002, 5.568, 9.755], [3.773, 5.828, 5.079], [9.786, 8.663, 0.296], [8.172, 1.569, 10.499], [3.187, 2.627, 5.747], [2.178, 9.779, 6.05], [9.408, 7.968, 4.225], [1.641, 5.813, 10.265], [2.038, 2.676, 1.799], [4.139, 10.669, 3.419], [5.962, 5.162, 7.713], [10.635, 2.059, 5.699], [3.927, 8.0, 8.586], [2.416, 9.944, 0.668], [9.65, 0.67, 2.755]]}}, "structure_relaxed_by_dft": {"cubic_cell_side_angstrom": 10.736, "positions_angstrom": {"Ga": [[5.821, 9.567, 0.378], [9.717, 3.653, 1.327], [5.19, 1.483, 0.935], [6.893, 2.419, 3.165], [0.201, 0.887, 10.467], [7.455, 2.148, 7.134]], "Nb": [[1.451, 7.905, 2.832], [5.482, 4.436, 10.654]], "O": [[8.441, 2.4, 1.957], [3.919, 2.969, 0.77], [6.149, 9.243, 6.851], [8.012, 7.334, 10.434], [3.52, 8.533, 10.453], [10.603, 6.88, 10.465], [0.961, 8.682, 4.497], [4.489, 4.127, 6.084], [4.511, 4.055, 8.919], [6.152, 1.1, 6.295], [5.836, 9.977, 4.179], [8.727, 9.257, 6.805], [3.495, 9.616, 7.634], [0.684, 9.242, 1.654], [3.204, 8.784, 2.425], [3.646, 8.941, 4.915], [7.012, 1.35, 8.736], [7.404, 3.955, 6.996], [5.236, 1.651, 2.874], [5.829, 8.038, 1.388], [8.953, 6.732, 8.013], [9.144, 3.422, 10.239], [1.805, 3.774, 10.551], [4.404, 10.486, 1.214], [7.499, 8.378, 4.716], [2.46, 0.812, 2.233], [10.679, 6.738, 3.01], [0.754, 0.356, 6.595], [6.875, 4.935, 9.496], [9.842, 1.209, 9.044], [6.444, 2.866, 0.391], [0.269, 1.617, 3.859], [3.89, 5.761, 10.713], [9.422, 10.028, 4.19], [6.73, 6.335, 6.136], [2.065, 1.001, 10.289], [5.754, 6.934, 8.578], [8.921, 1.163, 6.556], [3.65, 1.703, 7.566], [2.617, 3.675, 3.948], [2.276, 6.728, 8.536], [5.812, 9.386, 9.285], [4.229, 6.813, 6.527], [2.041, 6.921, 1.144], [3.031, 0.655, 4.98], [0.553, 9.75, 9.868], [4.637, 1.152, 9.783], [8.151, 6.258, 3.566], [6.879, 3.909, 4.146], [5.814, 5.459, 1.509], [0.16, 5.136, 8.706], [6.82, 0.347, 0.73], [8.815, 5.302, 1.103], [0.203, 2.004, 1.251], [1.666, 5.736, 5.861], [0.719, 8.577, 7.258], [8.702, 9.471, 9.313], [9.938, 6.424, 5.481], [7.96, 1.184, 4.01], [9.835, 3.887, 5.041], [0.476, 4.185, 2.363], [9.401, 0.104, 0.752], [8.804, 8.342, 2.057], [2.426, 6.271, 3.427], [4.899, 6.657, 3.78], [1.463, 2.987, 6.422]], "Zr": [[7.489, 8.214, 8.254], [10.136, 10.193, 7.914], [0.345, 6.564, 7.287], [3.169, 2.502, 9.442], [0.548, 5.138, 4.174], [4.126, 6.91, 1.686], [8.036, 5.051, 5.177], [5.192, 0.267, 7.987], [7.53, 6.729, 1.701], [7.57, 10.391, 5.341], [5.534, 8.052, 5.204], [9.066, 5.504, 9.726], [3.571, 5.627, 5.009], [9.706, 8.675, 0.213], [8.12, 1.577, 10.408], [3.211, 2.514, 5.728], [2.11, 9.651, 6.042], [9.349, 7.995, 4.147], [1.682, 5.781, 10.226], [2.059, 2.758, 1.954], [4.093, 10.536, 3.415], [5.751, 5.154, 7.52], [10.592, 2.045, 5.704], [3.977, 7.887, 8.592], [2.416, 9.96, 0.599], [9.578, 0.744, 2.747]]}}, "run_times": ["melt and quench on the learned potential PET-MAD-S 1.6 (with VASP's single points, to correct its pressure), 6 runs (98 to 100 atoms): 3,429 to 5,875 s each on 4 vCPUs (AMD EPYC, Intel Xeon).", "r²SCAN+rVV10 relaxation in VASP, 6 runs (98 to 100 atoms): 515 to 1,462 s each on 16 vCPUs (AMD EPYC, Intel Xeon).", "r²SCAN response to a field in VASP, 4 runs (98 to 100 atoms): 1,174 to 1,523 s each on 16 vCPUs (AMD EPYC, Intel Xeon).", "r²SCAN+rVV10 force constants in VASP, 4 runs (98 to 100 atoms): 688 to 1,288 s each on 16 vCPUs (AMD EPYC, Intel Xeon).", "r²SCAN+rVV10 elastic constants in VASP, 6 runs (98 to 100 atoms): 1,266 to 1,871 s each on 16 vCPUs (AMD EPYC, Intel Xeon).", "HSE06 levels in VASP, 4 runs (98 to 100 atoms): 197 to 237 s each on 16 vCPUs (AMD EPYC, Intel Xeon).", "r²SCAN optical spectrum in VASP, 4 runs (98 to 100 atoms): 651 to 1,067 s each on 16 vCPUs (AMD EPYC, Intel Xeon)."]}